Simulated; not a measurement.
{"subject": "Diffusion of one Rh adatom on α-cristobalite SiO₂(101) with 4.9 single silanols per nm²", "series": ["Adatoms on α-cristobalite SiO₂(101) with 4.9 single silanols per nm², in which the adatom changes"], "substrate": "The cell has H₁₆O₆₄Si₃₂ and one adatom, in 12.86 × 12.86 Å at 99°, and is 23.8 Å high. The slab was cut from the bulk crystal, with two sheets of tetrahedra. Its lowest layers are held at the bulk's places, and their cut bonds are capped with H. Its top was annealed with the learned potential PET-MAD-S 1.6, and r²SCAN+rVV10 then chose among several forms. Its lattice constants are r²SCAN+rVV10's. The clean slab was relaxed in each semilocal method, also from one random shake, which found nothing lower by over 0.02 eV.", "method": {"r²SCAN+rVV10": "Plane-wave PAW in the DFT code, with a cutoff of 570 eV (the middle of a smooth one), 2 × 2 k-points centred on Γ, Gaussian smearing of 0.01 eV extrapolated to zero, and a dipole correction. Spin is collinear, with a free moment. Each site and saddle is converged to 0.03 eV/Å on DFT's own forces, and each saddle's DFT curvature along its path is negative or nearly zero, unless a doubt says otherwise. Forces had an SCF tolerance of 1e-6 eV an atom, which is looser than the default. Each energy had the default, and the program's search for lower electronic states.", "rev-vdW-DF2": "Converged in the same way in the same cell, with a cutoff of 510 eV. Its points began at r²SCAN+rVV10's, and it had no search of its own for other sites or paths.", "PBEsol": "Converged in the same way in the same cell, with a cutoff of 510 eV. Its points began at r²SCAN+rVV10's, and it had no search of its own for other sites or paths.", "HSE06+D3(BJ)": "Single points on r²SCAN+rVV10's structures, at 510 eV, with the search for lower electronic states. D3 has its published weights, under which its coefficients can jump along a path, so the barriers are HSE06's without it. Only each route's highest saddle was repeated.", "search": "The learned potential PET-MAD-S v1.6.0, corrected to this case's 421 r²SCAN+rVV10 points, proposed the structures. From 28 unlike places it found 39 sites and traced 72 paths between sites. Exchange with the surface's atoms isn't covered. Every energy here is DFT's, but which sites a saddle joins, and the stability of each point in other directions, rest on that corrected potential. Two uncorrected potentials also relaxed starts on and between the surface's caps. DFT tried 4 proposals of theirs, which gave no site under the lowest until then. Routes that stop at a minimum beneath the surface weren't sought.", "left_out": "The energies have no zero-point or thermal part, and no spin–orbit coupling. The cell is neutral, and the surface has no defects but those named."}, "known_errors": ["Against 87 measured barriers on flat faces, mostly of metals, r²SCAN+rVV10's median error is 26% (0.08 eV), more often too high than too low, which misses our mark of 20%. Between cases that share an adatom or a substrate and differ by over 0.1 eV, it has the right order in 169 of 186 pairs, with a mean error of 47% of the mean difference. The measurements have errors too, and those of different laboratories sometimes differ severalfold. Only 9 of them aren't on metals (Ge(001), Si(001), TiO2(110), graphene), and there the median error is 31% (0.09 eV), or 26% in PBEsol.", "Against 26 measured adsorption energies of metal atoms, nearly all on metals, r²SCAN+rVV10's median error is 26% (0.53 eV; always guessing the measured median gives 15%), and it binds too strongly in 21. That misses our mark of 10%.", "A harder search from other starts, begun on another potential, was made for 19 random cases of this sort (4 slower ones, on the less symmetric faces above all, had not ended, and may do worse). It changed 1 of 18 barriers by over 0.03 eV (+0.12 eV), and 3 more had a value in only one of the searches. Rearranged structures are only met by chance, and it met one over 0.1 eV below the usual search's lowest in 4 of those cases. In one its lowest site was 0.1 eV (3%) lower.", "Thicker or wider slabs of this sort weren't tried with an adatom."], "meanings": "An adsorption energy is from the clean slab and the free atom, and is negative where the atom binds. A barrier for hopping is the highest saddle on the lowest route that was found from the adatom's lowest site to a copy of it, less that site's energy. A structure counts as rearranged, and not as a site, if an atom of the slab has left its place, or if the adatom lies over 2 Å below where it would touch the slab from above (by covalent radii). The capping O isn't counted in that height, so a site may lie between the caps or under them. At a site no such O has come off the slab. Hydrogen isn't counted in that height, and at a site the hydrogens may have turned, and one may have left its atom, by up to 4.2 Å.", "doubts": ["Some of these results are doubtful; see the notes after them."], "energies_eV": {"adsorption energy": {"r²SCAN+rVV10": -2.208, "rev-vdW-DF2": -2.304, "PBEsol": -2.638, "HSE06+D3(BJ)": -1.751}}, "not_found": ["r²SCAN+rVV10 has no barrier for hopping in the easiest direction, as its search ended with no route whose site and highest saddle it had both matched to converged ones."], "agreement_between_methods": ["The adsorption energy spans 0.887 eV among these 4 methods, or 40% of their mean size.", "They agree on the sign of each energy that more than one of them gives."], "sites_and_saddles_in_r²SCAN+rVV10": {"lowest site": {"nearest_neighbours_A": "1 H at 1.52, 1 O at 1.95, 1 O at 2.09", "height_over_the_clean_slab's_outermost_atom_A": -0.0, "most_displaced_atom_of_the_slab_but_any_H_that_keeps_its_bond": "H, by 2.61 Å, with its neighbours 1 Rh at 1.52 Å", "adatom's_Bader_charge_e": 0.6, "adatom's_Hirshfeld_moment_muB": 0.89, "cell's_moment_muB": 1.0, "highest_filled_and_lowest_empty_level_at_the_sampled_k_points_from_the_vacuum_eV": {"r²SCAN+rVV10": [-5.63, -4.05], "HSE06+D3(BJ)": [-6.39, -3.22]}, "atoms_around_the_adatom_A": "Rh 0.00 0.00 0.00; H -1.24 -0.27 0.83; O 0.23 -1.88 -0.46; O -0.59 2.00 -0.14; H -1.53 2.07 0.11; O 2.02 0.19 -1.87; H 2.21 -1.70 -0.06; Si -0.31 -2.31 -1.90; O -0.05 1.51 -2.73; Si -0.29 2.67 -1.64; Si 0.89 0.21 -3.04; O 0.05 -1.17 -3.04; O 3.15 -1.49 -0.19; Si 3.39 -0.65 -1.56; O -1.88 -2.66 -2.08; O -3.29 -0.49 -2.12; O 0.99 3.62 -1.47; O -3.80 1.49 -0.43; H -4.05 0.95 0.33"}}, "clean_surface": {"band_edges_on_a_Γ_centred_2x2_mesh_from_the_vacuum_eV": {"r²SCAN+rVV10": [-8.31, -1.59], "HSE06+D3(BJ)": [-9.17, -1.4]}, "the_same_at_the_k_points_of_the_adatom's_runs,_which_can_miss_the_edges": {"r²SCAN+rVV10": [-8.31, -1.59], "HSE06+D3(BJ)": [-9.17, -1.4]}}, "free_atom": {"moment_muB": {"r²SCAN+rVV10": 3.0, "rev-vdW-DF2": 3.0, "PBEsol": 3.0, "HSE06+D3(BJ)": 3.0}}, "notes_on_the_results": {"doubts": ["The search in r²SCAN+rVV10 stopped at its limit of paths or time, with rival routes untraced, so a barrier may be too high.", "At the lowest site one O–H bond has gone from 0.97 to 2.53 Å, with that H 1.52 Å from the adatom. So the adsorption energy includes a partial or whole reaction with the surface, and a hop may break and remake such bonds."]}, "run_times": ["r²SCAN+rVV10 relaxation of a clean slab (112 atoms): 386 s on 16 vCPUs (Intel Xeon).", "search for sites and paths on the learned potential PET-MAD-S v1.6.0 (113 atoms): 7,337 s on 16 vCPUs (AMD EPYC).", "r²SCAN+rVV10 single points that steer the search in the DFT code, 77 runs (113 atoms): 104 to 1,309 s each on 16 vCPUs (AMD EPYC, AMD EPYC 9755, Intel Xeon, Intel Xeon 6975P-C).", "search for sites and paths on the learned potential PET-MAD-S v1.6.0, corrected to the DFT points so far, 12 runs (113 atoms): 6,223 to 13,315 s each on 16 vCPUs (AMD EPYC, Intel Xeon).", "r²SCAN+rVV10 points that settle a minimum, and its search for lower states, in the DFT code, 10 runs (113 atoms): 363 to 2,624 s each on 16 vCPUs (AMD EPYC, Intel Xeon).", "r²SCAN+rVV10 points that settle a saddle, and its search for lower states, in the DFT code, 8 runs (113 atoms): 460 to 2,549 s each on 16 vCPUs (AMD EPYC, Intel Xeon, Intel Xeon 6975P-C).", "search for sites between the caps, on the learned potential PET-MAD-S v1.6.0 (113 atoms): 228 s on 16 vCPUs (Intel Xeon).", "search for sites between the caps, on the learned potential PET-OMat-S v1.0.0 (113 atoms): 239 s on 16 vCPUs (AMD EPYC).", "r²SCAN+rVV10 single points that steer the search in the DFT code, 25 runs (113 atoms): 14 to 31 s each on one H100.", "r²SCAN+rVV10 points that settle a minimum, and its search for lower states, in the DFT code, 7 runs (113 atoms): 64 to 206 s each on one H100.", "r²SCAN+rVV10 points that settle a saddle, and its search for lower states, in the DFT code, 9 runs (113 atoms): 39 to 263 s each on one H100.", "r²SCAN+rVV10 single point of a clean slab, with the search for lower states, in the DFT code (112 atoms): 105 s on 16 vCPUs (AMD EPYC).", "r²SCAN+rVV10 states of a free atom in the DFT code (1 atoms): 56 s on 8 vCPUs (AMD EPYC).", "r²SCAN+rVV10 single point of a clean slab, for its band edges, in the DFT code (112 atoms): 8 s on one H200.", "rev-vdW-DF2 relaxation of a clean slab, 2 runs (112 atoms): 16 to 21 s each on one H100.", "rev-vdW-DF2 points that settle a minimum, and its search for lower states, in the DFT code, 2 runs (113 atoms): 69 s each on one H100.", "PBEsol relaxation of a clean slab, 2 runs (112 atoms): 14 to 26 s each on one H100.", "PBEsol points that settle a minimum, and its search for lower states, in the DFT code, 2 runs (113 atoms): 55 to 99 s each on one H100.", "rev-vdW-DF2 single point of a clean slab, with the search for lower states, in the DFT code (112 atoms): 19 s on one H100.", "rev-vdW-DF2 states of a free atom in the DFT code (1 atoms): 38 s on 8 vCPUs (AMD EPYC).", "PBEsol single point of a clean slab, with the search for lower states, in the DFT code (112 atoms): 16 s on one H100.", "PBEsol states of a free atom in the DFT code (1 atoms): 18 s on 8 vCPUs (AMD EPYC).", "HSE06+D3(BJ) single point of a clean slab, with the search for lower states, in the DFT code (112 atoms): 36 s on one H100.", "HSE06+D3(BJ) states of a free atom in the DFT code (1 atoms): 57 s on 8 vCPUs (AMD EPYC).", "HSE06+D3(BJ) single point of a clean slab, for its band edges, in the DFT code (112 atoms): 13 s on one H100.", "HSE06+D3(BJ) single points, with the search for lower states, in the DFT code (113 atoms): 51 s on one H100."]}